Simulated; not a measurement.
{"formula": "YAlF6", "space_group": "Fm-3m", "property": "point defect", "of": {"defect": "Zr on Y's site"}, "method": {"name": "r²SCAN supercell at one k-point, searched from several starting structures in PBEsol, corrected for its size, and set against HSE06's band edges", "program": "VASP 6.6.1, with our DFT code for the band edges and the permittivity, and pydefect 0.10.1 for the correction"}, "notes": ["Charges from +1 to −1 were calculated, in a supercell of 48 atoms whose images lie 9.7 Å apart. There, at one mean-value k-point, away from Γ, VASP relaxed twelve defect structures with PBEsol, and then, with r²SCAN, the best at each charge that the defect held. A relaxation stops, often at its first step in the second functional, once it is predicted to gain under 4 meV more in the first or 8 meV in the second, and that gain is counted. One that runs out of steps may have up to 50 meV left. The size correction (after Kumagai and Oba) uses a static permittivity of 5.1.", "Where Zr has a partly filled d or f shell, its levels are less sure, since r²SCAN misplaces such a shell.", "The remaining notes are on the crystal's structure and ground state.", "The gap of a halide in r²SCAN is typically 25 to 35% too narrow, by our tests."], "caution": "Some of these results are doubtful; see the notes after them.", "values": {"host_band_gap_eV": 9.56, "stable_charges": [1, 0, -1], "transition_levels": [{"charges": "+1/0", "above_valence_band_eV": 7.25, "below_conduction_band_eV": 2.31}, {"charges": "0/-1", "above_valence_band_eV": 9.25, "below_conduction_band_eV": 0.31}], "formation_energy_with_fermi_level_at_valence_band_top_eV": {"+1": -6.46, "0": 0.78, "-1": 10.03}, "formation_energy_with_fermi_level_in_mid_gap_eV": -1.68, "growth_for_these_energies": {"favours_the_defect": "most", "chemical_potentials_from_elements_at_0_K_eV": {"Zr": -0.48, "Y": -3.13}, "in_equilibrium_with": ["the phases into which the crystal would decompose, in its place", "solid AlF₃ from the Materials Project", "solid YF₃ from the Materials Project", "solid ZrAl₂ from the Materials Project", "solid ZrF₄ from the Materials Project"]}, "unpaired_electrons": {"+1": 0, "0": 1, "-1": 2}, "capture_of_a_carrier": {"charge_before": 0, "captures": "hole", "zero_phonon_line_eV": 7.25, "relaxation_energy_eV": 1.84, "mean_phonon_energy_meV": 70, "huang_rhys_factor": 26.4, "classical_barrier_to_nonradiative_capture_eV": 3.97, "emission_peak_if_radiative_eV": 5.41, "emission_width_at_300_K_eV": 0.9}}, "structure": {"cell": {"a": 7.949}, "sites": [["Y", "4a", 0, 0, 0], ["Al", "4b", 0.5, 0.5, 0.5], ["F", "24e", 0.273, 0, 0]], "relaxed_in": "r²SCAN", "starting_structure": "a calculated one from the Alexandria database"}, "ground_state": {"method": "r²SCAN", "program": "our DFT code", "energy_above_hull_meV_per_atom": 43, "magnetic_order": "none"}, "notes_on_the_results": {"notes": ["Aligned by the mean electrostatic potential, HSE06's valence-band top lies 1.11 eV below r²SCAN's, and its conduction-band bottom 0.27 eV above r²SCAN's, whose gap is 8.18 eV with the supercell's settings. Unless it is said below, a deep level stays put while those edges move, so its depth changes by that edge's shift.", "At a charge of +1, it has 6 F at 2.03 Å, where Y had 6 F at 2.17 Å. At a charge of 0, with one unpaired electron and 94% of the atoms' spin on one Zr, it has 6 F at 2.13 Å, where Y had 6 F at 2.17 Å. At a charge of −1, with two unpaired electrons and 94% of the atoms' spin on one Zr, it has 6 F at 2.23 to 2.25 Å, where Y had 6 F at 2.17 Å.", "These energies put the crystal 43 meV per atom above its competing phases of other formulas, so it is taken as level with them, which narrows the chemical potentials' range or fixes them.", "At a charge of 0 the defect can capture a hole from the valence-band top, which frees 7.25 eV. The atoms then move, by 2.4 amu^½ Å in mass-weighted distance, and give 1.84 eV to phonons, so the emission peaks at 5.41 eV. Of that relaxation, 0.80 eV is the correction for the cell's size, mostly for the ions' polarisation beyond it. The motion and its forces are only those within the cell. By the forces that set off that motion, the phonons' mean energy is 70 meV, and so the Huang–Rhys factor is 26. That makes the band 0.84 eV wide at half its height in the cold, and 0.90 eV at 300 K. The two states' parabolas cross 4.0 eV up, which is the classical barrier to capture without light. Any error in HSE06's gap passes into these energies. Stiff modes rule the phonons' mean energy, so the Huang–Rhys factor is a lower bound. The hole is taken from its band's edge, though by this method it first traps itself in this crystal, by 1.68 eV, which would lower the zero-phonon line by as much. In our tests in GaN, this method's emission peaks were 0.15 to 0.9 eV too low.", "F₂ is taken as no richer than at 1000 K and 1 bar, and all else is at 0 K. With the Fermi level less than 6.46 eV above the valence-band top its energy is below zero, so it would form until it had pushed the Fermi level back.", "By this method, the last electron at a charge of −1 is bound hardly more deeply, if at all, than one that traps itself in the perfect crystal, which gains 0.46 eV with its self-interaction avoided. So it may belong or pass to the host, and that charge may not be stable. Each charge's spin was chosen at a k-point that splits degenerate levels, and in PBEsol unless another came close there, so a higher one may be the true one. Only the nearest neighbours are listed, so longer bonds may be left out. HSE06 often makes so wide a gap too narrow, by a few tenths of an eV or, in the widest, by over 2 eV, so levels may lie further from one edge or both than is given, and one just inside the true gap may be missed. The edges' error also passes into the formation energies of charged states, and of those with a shallow or localised carrier."], "on_the_method": {"known_error": "Twenty donors' levels were 0.15 eV from measured ones on average, but the seven deeper than 0.1 eV were 0.4 off and the worst 1.4; formation energies were 0.5 eV off for Schottky and Frenkel pairs, nearly all in halides, and a like calculation of neutral oxygen vacancies was 0.8 eV off."}}, "run_times": {"this_property": ["Our DFT code, r²SCAN single point (8 atoms, 4×4×4 k-mesh): 6 s on 4 vCPUs (Intel Xeon).", "Our DFT code, HSE06 single point (8 atoms, 4×4×4 k-mesh): 13 s on 16 vCPUs (Intel Xeon).", "Our DFT code, r²SCAN single point with band energies (8 atoms, 5×5×5 k-mesh, bands at 4 k-points): 6 s on 4 vCPUs (Intel Xeon).", "Our DFT code, r²SCAN DFPT Γ-point phonons, permittivity and Born charges with their ground state (8 atoms, 4×4×4 k-mesh, further k-points of its own for the field's response): 30 s on 4 vCPUs (Intel Xeon).", "pydefect, finite-size charge corrections, 13 runs: 2 to 3 s each on 4 vCPUs (AMD EPYC), summing to 28 s.", "Its runs, timed or not, include those on the perfect crystal, and any on an element, but not those behind its hull of competing phases."]}}